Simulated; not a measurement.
{"formula": "BaZrS3", "space_group": "Pnma", "property": "the electronic and static permittivities, Born charges and optical vibrations at Γ", "method": {"name": "the dielectric response, starting from the crystal as relaxed in r²SCANh", "program": "our DFT code", "run_in": "r²SCANh", "by_quantity": ["birefringence: r²SCANh, of the electrons alone, at long wavelengths; in size", "refractive index: r²SCANh, of the electrons alone, at long wavelengths"], "in_general": "Perturbation theory gives the electronic permittivity and, except in most magnets, the Born charges. Where it can't take the ground state's functional, another stands in. Harmonic vibrations give the ions' part. Against measurements, r²SCAN's electronic permittivity was typically 5% off (HSE06's 2%), at worst 31% high or 66% low, and the top frequency 3%. Across 120 crystals, r²SCAN's static permittivity was typically 4% off below 20, and 21% above. Our DFT code gives the electrons' response and force constants. A repeat uses VASP. Our own scripts take slopes where runs give only forces or Berry phases, impose symmetry and sum rules, find the modes, and apply Gonze and Lee's formulas.", "caveats": ["Our DFT code calculated the response to a field and the vibrations at Γ by perturbation theory in r²SCANh, for the relaxed crystal. The force constants come from a coarser k-mesh than usual, and are corrected by the change that r²SCAN shows between the two. The field's k-mesh was a little too coarse. So the response is corrected by two thirds of the change that r²SCAN shows from that mesh to a converged one, since HSE06's electronic permittivity changed by about that share in our tests.", "Those differ slightly, which adds to the error of any difference between the runs, and can by itself fail a check."]}, "caution": "Some of these results are doubtful; see the notes after them.", "values": {"electronic_permittivity": 7.58, "static_permittivity": null, "refractive_index": 2.754, "birefringence": 0.018, "lowest_optical_vibration_at_Γ_in_cm⁻¹": 52, "highest_vibration_at_Γ_without_the_longitudinal_shift_in_cm⁻¹": 428, "highest_vibration_at_Γ_with_the_longitudinal_shift_in_cm⁻¹": 428}, "structure": {"cell": {"a": 7.121, "b": 10.015, "c": 7.029}, "sites": [["Ba", "4c", 0.0456, 0.25, 0.4901], ["Zr", "4a", 0, 0, 0], ["S", "4c", 0.4937, 0.25, 0.5624], ["S", "8d", 0.212, 0.5326, 0.7121]], "relaxed_in": "r²SCANh", "starting_structure": "a calculated one from the Materials Project"}, "notes_on_the_results": {"notes": ["Our DFT code calculated the response to a field and the vibrations at Γ by perturbation theory in r²SCANh, for the relaxed crystal. The force constants come from a coarser k-mesh than usual, and are corrected by the change that r²SCAN shows between the two. The field's k-mesh was a little too coarse. So the response is corrected by two thirds of the change that r²SCAN shows from that mesh to a converged one, since HSE06's electronic permittivity changed by about that share in our tests. Uncorrected, its mean is 7.47.", "Electronic permittivity ε∞, with the ions held: 7.60 along a, 7.62 along b and 7.52 along c, with a mean of 7.58. Well below the gap and above the vibrations, the mean gives a refractive index of 2.754, and the birefringence is 0.018.", "Born charges in e, as means over directions: Ba +2.68, Zr +7.43, S1 −3.38 (principal values −6.09, −2.15 and −1.89), S2 −3.37 (principal values −6.01, −2.07 and −2.02).", "The static permittivity is too unsure to count as a result. It rests on a soft polar vibration, at about 52 cm⁻¹, which may need a finer k-mesh than this calculation has. As calculated, the static permittivity would be 63.6 along a, 71.3 along b and 70.6 along c, with a mean of 68.5. The polar vibrations' mean frequency, weighted by what each adds and taken over inverse squares, is only roughly 83 cm⁻¹.", "Optical vibrations at Γ, without the longitudinal shift, run from 52 to 428 cm⁻¹, and number 57. The lowest one's kinetic energy is 85% Zr, and the highest one's 100% S. With the field that a long polar wave brings, the polar vibrations reach 399 cm⁻¹ at most, so the highest frequency is still the 428 of one that isn't polar."], "on_the_method": {"caveats": ["The static permittivity is too unsure to count as a result. It rests on a soft polar vibration, at about 52 cm⁻¹, which may need a finer k-mesh than this calculation has."]}}, "run_times": {"this_calculation": ["Our DFT code, r²SCANh DFPT Γ-point phonons with their ground state (20 atoms, 8 k-points): 11 min on 32 vCPUs (AMD EPYC).", "Our DFT code, r²SCAN DFPT Γ-point phonons with their ground state, 2 runs (20 atoms): 23 s (8 k-points) and 47 s (54 k-points) on 16 vCPUs (AMD EPYC).", "Our DFT code, r²SCANh single point (20 atoms, 3×3×3 k-mesh): 64 s on 16 vCPUs (Intel Xeon).", "Our DFT code, r²SCANh DFPT permittivity and Born charges with their ground state (20 atoms, 3×3×3 k-mesh): 9.6 min on 32 vCPUs (AMD EPYC).", "Our DFT code, r²SCAN DFPT permittivity and Born charges with their ground state (20 atoms, 3×3×3 k-mesh): 2.6 min on 16 vCPUs (Intel Xeon).", "Our DFT code, r²SCAN DFPT permittivity and Born charges with their ground state (20 atoms, 54 k-points, 245-point k-mesh for the density and further k-points of its own for the field's response): 2.4 min on 16 vCPUs (AMD EPYC).", "Together these used 13 vCPU-hours."]}}